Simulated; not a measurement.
{"film": "amorphous In–Zn oxide (In:Zn = 1:1)", "defect": "an oxygen vacancy", "method": "Plane-wave PAW DFT in VASP 6.6.1, with the potentials In_d, Ga_d_GW, Zn, O and H, at 450 eV, in a periodic amorphous cell of about 72 metal atoms, made self-consistent at the one k-point (¼, ¼, ¼). Each run begins with a rough one in PBEsol, which in a charged cell gives a BRMIX warning, as it starts from neutral atoms. Every run is a single point at a structure that r²SCAN relaxed in our DFT code, in a cell that a learned potential had quenched. A defect's structure is a minimum from a search about one site. It needn't be the lowest there, nor its charge the stable one. The cell has one defect for about 100 O, and a uniform background cancels any charge. Its O are matched to the perfect film's by the least movement, which also names any vacant site, and a distance from the defect is from the nearest of that site and its H. r²SCAN and LAK are meta-GGAs, and HSE06 is a screened hybrid. A quadrupole coupling, as NMR sees it, is C_Q = eQV_zz/h, where V_zz is the largest principal value in size of the electric field gradient at the nucleus, with the atoms at rest and no spin. η is that tensor's asymmetry, from 0 to 1, and near 1 the sign of C_Q means little. Q is 2.85783 for ²H, −25.58 for ¹⁷O, 772 for ¹¹⁵In, 107 for ⁷¹Ga and 122 for ⁶⁷Zn, in mb (Pyykkö, Mol. Phys. 116, 1328, 2018), the last good to 8%. The cores are frozen, so their polarisation is left out. The atoms described are any H, any hydroxyl's O, the nearest metal to any H on metal and, where electrons are trapped, the nearby metal or pair of metals whose spheres gain most s electrons in r²SCAN. Beside an H, those must also match the metals that hold the electrons in our DFT code. If that leaves no O or no metal, the most changed one is added, which is that within 4 Å whose 1s level the defect moves most, up or down. In, Ga and Zn count as bonded to O within 2.65, 2.35 and 2.5 Å, and to H within 2.45, 2.2 and 2.25, and H to O within 1.3.", "film's_making": "The film is modelled by 7 cubic, periodic and stoichiometric cells of 162 atoms, with no surface and no hydrogen of their own. A learned potential cooled each from a melt, at 10 K/ps from 1,900 to 700 K, at no pressure. 5 more of this film's cells were dropped for beginning to crystallise. r²SCAN relaxed the cells to zero pressure, though a cube keeps a shear stress of about 1 GPa, and aged them: it put a vacancy (neutral, and +2) or a proton at each O, or a hydride beside each metal atom, relaxed, undid that and relaxed again, and kept any form that was over 0.04 eV lower with no O–O or metal–metal bond. A wider search can still find lower ones. A sputtered or ALD film isn't made so, and its structure may differ.", "known_errors": "Against PySCF's r²SCAN with all electrons in 11 small molecules, the gradients at In, Ga and Zn were on average 10 to 12% too small with the usual potentials, and 2 to 4% with semicore ones, which free the next s and p shells. With either they were about 4% too small at O, and 3% too large at H. In four cells of amorphous InGaZnO₄, semicore potentials raised In's by 10%, Ga's by 9% and Zn's by 4%. No value here is corrected for that. In five defects' cells with the usual potentials, a cutoff of 600 eV or four k-points moved an element's in r²SCAN by under 1% on average. No larger cell was tried, and no second code has repeated a film.", "lab_check": "Against seven measured couplings of Zn, Ga and O in crystalline oxides and hydroxides, r²SCAN's median miss was 20%, which misses our bar of 15%, LAK's 20% and HSE06's 18%. r²SCAN's were 20 to 26% too small at three Ga, 43% at the one Zn, and up to 17% too large at three O. With semicore potentials, which we tried afterwards, its median miss was 18%. We found none at In or H, or in a film.", "series": "Quadrupole couplings: oxygen vacancies in amorphous In–Zn oxide (In:Zn = 1:1)", "cell": {"name": "cell 6, site 82", "atoms_with_no_defect": "In36 Zn36 O90", "side_Å": 12.78, "film's_density_g/cm³": 6.32}, "charge": "+2", "metals_about_the_vacant_site_in_the_perfect_film": "In4", "atoms_within_4_Å_of_the_defect_or_described_below,_by_their_numbers_in_this_cell,_xyz_in_Å": "the vacant site: 0.00 0.00 0.00; O 144: 0.47 -1.50 -0.34; In 2: 2.08 -0.61 0.41; In 1: -1.68 -1.56 0.41; In 6: -1.02 1.28 -1.69; O 110: -0.76 2.26 0.26; O 112: 1.25 0.35 2.17; O 122: -2.08 -0.51 -1.38; O 143: -2.12 0.15 1.72; In 4: -0.53 1.49 2.27; O 128: 0.06 -0.06 -2.97; Zn 65: -0.84 -1.74 -2.53; O 102: 2.98 0.35 -1.30; Zn 56: 1.76 0.84 -2.69; O 133: 0.62 2.57 -2.21; O 160: -0.89 -2.98 1.71; O 100: -1.29 -3.14 -1.21; In 28: 0.35 -3.61 0.05; O 114: 2.23 2.95 0.54; Zn 36: 2.50 1.86 2.09; In 35: 0.53 3.92 -0.42; In 21: -2.84 2.68 0.80", "about_this_form": ["The perfect film here is a lower form of the cell, to which the search for this defect led."], "nuclei": [{"nucleus": "¹⁷O of atom 112", "is": "the most changed O within 4 Å", "neighbours_(and_how_many_O_each_metal_has)": "Zn at 1.96 Å (4 O), In at 2.11 Å (5 O), In at 2.17 Å (4 O), In at 2.37 Å (6 O)", "from_the_defect_Å": 2.52, "in_the_perfect_film": "Zn at 1.93 Å (4 O), In at 2.06 Å (5 O), In at 2.19 Å (6 O), In at 2.52 Å (5 O)", "moved_from_there_Å": 0.23, "in_the_perfect_film_in_r²SCAN": {"C_Q_MHz": 2.78, "η": 0.49}, "C_Q_MHz": {"r²SCAN": -2.76, "LAK": -2.56, "HSE06": -3.02}, "η": {"r²SCAN": 0.62, "LAK": 0.66, "HSE06": 0.61}}, {"nucleus": "¹¹⁵In of atom 6", "is": "the most changed metal within 4 Å", "neighbours": "O at 2.09, 2.10, 2.15, 2.15 and 2.20 Å; nearest metal Zn at 2.99 Å", "from_the_defect_Å": 2.35, "in_the_perfect_film": "O at 2.09, 2.14, 2.18, 2.20, 2.25 and 2.26 Å; nearest metal Zn at 3.00 Å", "moved_from_there_Å": 0.12, "in_the_perfect_film_in_r²SCAN": {"C_Q_MHz": 148, "η": 0.57}, "C_Q_MHz": {"r²SCAN": 337, "LAK": 332, "HSE06": 356}, "η": {"r²SCAN": 0.01, "LAK": 0.01, "HSE06": 0.01}}], "other_atoms_within_4_Å": {"columns": "the atom (and its neighbours), its distance from the defect in Å, C_Q in MHz in the perfect film in r²SCAN, the same here in r²SCAN, LAK and HSE06, and η here in r²SCAN", "rows": ["O 144 (In3) 1.61 3.84 3.43 3.17 3.62 0.67", "In 2 (4 O, was 5 O) 2.21 -317 -286 -283 -304 0.18", "In 1 (6 O) 2.33 -167 -210 -210 -222 0.69", "O 110 (In4) 2.40 -2.43 0.89 0.73 1.07 0.40", "O 122 (In2Zn2) 2.55 2.39 3.55 3.42 3.66 0.54", "O 143 (In3Zn, was In4Zn) 2.73 -2.43 -2.90 -2.73 -3.11 0.53", "In 4 (5 O) 2.76 -273 250 248 266 0.91", "O 128 (InZn3) 2.98 0.85 -0.98 -0.93 -1.07 0.61", "Zn 65 (4 O) 3.18 27.6 33.7 34.5 33.9 0.29", "O 102 (InZn3) 3.26 1.55 -2.10 -2.01 -2.20 0.95", "Zn 56 (4 O) 3.32 -23.5 -23.1 -23.4 -24.3 0.94", "O 133 (In3Zn) 3.44 2.51 2.00 -1.79 2.26 0.98", "O 160 (In3) 3.55 4.66 4.66 4.23 5.01 0.33", "O 100 (In3Zn) 3.60 2.54 2.41 2.22 2.50 0.27", "In 28 (5 O) 3.63 266 316 313 336 0.65", "O 114 (InZn3) 3.74 -3.17 -3.06 -2.96 3.20 0.98", "Zn 36 (4 O) 3.75 25.2 18.2 18.5 18.4 0.66", "In 35 (6 O) 3.98 -110 -97 -95 -101 0.66", "In 21 (5 O) 3.98 365 224 221 237 0.13"]}, "run_times": ["r²SCAN ground state, with core levels and field gradients, in VASP, 2 runs (161 to 162 atoms): 556 to 568 s each on 16 vCPUs (AMD EPYC, Intel Xeon).", "LAK ground state, with core levels and field gradients, in VASP (161 atoms): 756 s on 16 vCPUs (Intel Xeon).", "HSE06 ground state, with core levels and field gradients, in VASP (161 atoms): 3,034 s on 16 vCPUs (AMD EPYC)."]}